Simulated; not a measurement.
{"formula": "Li2O", "space_group": "Fm-3m", "property": "the elastic constants, and the bulk, shear and Young's moduli", "method": {"name": "small strains, starting from the crystal as relaxed in MS2", "program": "VASP 6.6.1", "run_in": "MS2", "as_run": ["VASP left the PAW compensation charge out of the functional (LNOAUGXC), except in each run's rough start in PBEsol.", "VASP strained the relaxed crystal, in MS2."], "in_general": "The cell is strained slightly along each independent direction, its atoms are relaxed, and the elastic constants are read from the stresses, in the ground state's own method and magnetic order. The moduli are Hill's means for a dense polycrystal at 0 K. They say how a perfect crystal gives at first, and nothing of when it yields or breaks. Our DFT code, VASP or ABINIT gives the forces and stresses, and our own scripts fit the constants to them. Outside our DFT code they also relax the atoms, and they correct VASP's stress for its cutoff."}, "notes": ["VASP strained the relaxed crystal, in MS2."], "values": {"bulk_modulus_in_GPa": 89, "shear_modulus_in_GPa": 75, "Young's_modulus_in_GPa": 175}, "structure": {"cell": {"a": 4.554}, "sites": [["Li", "8c", 0.25, 0.25, 0.25], ["O", "4a", 0, 0, 0]], "relaxed_in": "MS2", "starting_structure": "a measured one from the Crystallography Open Database"}, "notes_on_the_results": {"notes": ["Elastic constants in GPa (atoms relaxed under strains of about 1%): C₁₁ = 220, C₁₂ = 22.9, C₄₄ = 62.3.", "A polycrystal, by Hill's mean: bulk modulus 88.6 GPa, shear modulus 74.9 GPa, Young's modulus 175 GPa, Poisson's ratio 0.17.", "VASP left the PAW compensation charge out of the functional (LNOAUGXC), except in each run's rough start in PBEsol. The crystal was first relaxed again with that setting, which made its volume 0.2% larger. This calculation doesn't test the error that LNOAUGXC itself brings.", "Each strained cell's stress is from a further run on its relaxed atoms, which was restarted until that stress changed by under 0.004 GPa."]}, "run_times": {"this_calculation": ["VASP, MS2 single point for the elastic constants, 4 runs (3 atoms): from 36 s (6×6×6 k-mesh, light settings) to 5.6 min (9×9×9 k-mesh, restarted until its stress was steady) on 4 vCPUs, summing to 10 min.", "The learned potential PET-OMat, finite-difference Hessian to precondition DFT's relaxation for the elastic constants, 3 runs (3 atoms): 12 to 14 s each on 4 vCPUs, summing to 40 s.", "VASP, MS2 relaxation for the elastic constants (3 atoms, 6×6×6 k-mesh, 3 steps): 92 s on 4 vCPUs (AMD EPYC).", "VASP, MS2 relaxation in a fixed cell for the elastic constants, 2 runs (3 atoms, 9×9×9 k-mesh, 2 steps): 2.5 to 2.7 min each on 4 vCPUs (AMD EPYC).", "Together these used 71 vCPU-minutes."]}}